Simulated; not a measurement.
{"formula": "BaMg3GeN4", "space_group": "Cm", "property": "spin–orbit splittings at the band edges", "method": {"name": "r²SCAN with spin–orbit coupling", "program": "dft", "known_error": "In our tests on 11 semiconductors with no atom heavier than tellurium, r²SCAN's split-off energies were typically 5% under the measured ones (in Carrier and Wei, arXiv:cond-mat/0403409), while its gaps are usually too narrow, and its spin splittings have had only one test against measurement (Sakano et al., arXiv:1205.3005)."}, "notes": ["The bands, and so the gap, were made self-consistent with spin–orbit coupling, with no atom moved.", "The remaining notes are on the crystal's structure and ground state.", "The gap in r²SCAN is typically 20 to 30% too narrow, by our tests."], "structure": {"cell": {"a": 11.927, "b": 3.425, "c": 8.448, "beta": 134.58}, "sites": [["Ba", "2a", 0, 0, 0], ["Mg", "2a", 0.1858, 0, 0.5604], ["Mg", "2a", 0.3807, 0, 0.202], ["Mg", "2a", 0.6517, 0, 0.8329], ["Ge", "2a", 0.8116, 0, 0.4483], ["N", "2a", 0.259, 0, 0.8624], ["N", "2a", 0.4059, 0, 0.6244], ["N", "2a", 0.6205, 0, 0.3739], ["N", "2a", 0.7862, 0, 0.2087]], "relaxed_in": "r²SCAN", "starting_structure": "a calculated one, made by putting other elements into a structure from the Materials Project or the Crystallography Open Database and relaxing it with the learned potential PET-OMat"}, "values": {"r²SCAN_gap_without_the_coupling_eV": 2.02, "r²SCAN_gap_with_the_coupling_eV": 2.02, "valence_top_at": "Γ", "conduction_bottom_at": "Γ", "valence_spin_splitting_meV": 0, "valence_spin_splitting_coefficient_α_eV_Å": 0.08, "conduction_spin_splitting_meV": 0, "conduction_spin_splitting_coefficient_α_eV_Å": 0.06}, "ground_state": {"method": "r²SCAN", "program": "dft", "energy_above_hull_meV_per_atom": 17, "magnetic_order": "none"}, "notes_on_the_results": {"notes": ["Without the coupling, neither edge is a threefold level that lies clear of the other bands, so no split-off energy is given.", "Spins at the valence edge: the band's two branches lie within 1 meV of each other. Near Γ they part by 2αk, with a linear coefficient α of 0.08 eV Å along [0 1 0] and next to nothing across it. The spins keep mostly to one axis, roughly along [1 0 3]. Their component along it makes up 100% of their squared length, with each direction of k weighted by its splitting squared. Rashba's pattern makes up 54% of the spins' squared length, with the same weights.", "Spins at the conduction edge: the band's two branches lie within 1 meV of each other. Near Γ they part by 2αk, with a linear coefficient α of 0.06 eV Å roughly along [3 0 2], under 0.05 along [0 1 0], and next to nothing at right angles to both. The spins mix Rashba's pattern with Dresselhaus's. Their component along any one axis makes up at most 77% of their squared length, with each direction of k weighted by its splitting squared. Rashba's pattern makes up 82% of the spins' squared length, with the same weights."]}, "run_times": {"this_property": ["r²SCAN+SOC single point with band energies (9 atoms, 81 k-points, with a search for the band edges over many further k-points): 22 s on 16 vCPUs (AMD EPYC)."]}}